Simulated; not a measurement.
{"step": "AlH(N(CH3)2)2* → AlH(N(CH3)2)* + N(CH3)2*", "face": "RhAl(110)", "about": "Part of a network of reactions for the thermal atomic layer deposition of RhAl on itself. The slab was cut from the crystal at rev-vdW-DF2's lattice (a = 2.990 Å), and is 6.4 Å thick, with its lowest 50% of atoms held and Al and Rh outermost. In rev-vdW-DF2 it had the lowest surface energy of 8 endings of 5 low-index faces that aren't polar, each in its smallest cell, at chemical potentials midway between those of the film's equilibria with its two neighbouring solids. In rev-vdW-DF2's tests of this slab with Cl, CO and an adatom, a finer k-mesh than the energies' moved an energy of adsorption by up to 0.04 eV (2.3%), a wider cell (where the site was the same) by 0.009 eV (0.5%), and more held layers by 0.06 eV (3.7%), where the percentages are of those energies' mean size.", "method": "Plane-wave PAW DFT in our DFT code. rev-vdW-DF2 made the structures and vibrations, from starts that learned potentials proposed, and r²SCAN+rVV10, optB88-vdW and RPBE are single points on those structures. optB88-vdW is close kin to rev-vdW-DF2, so their agreement shows little, and RPBE has no dispersion, so it binds large fragments too weakly. A star marks what is adsorbed. Each fragment is alone in its cell on a clean face, where a film that grows is crowded and rough. Energies are electronic, with no zero-point energy unless they say so. The slab is Al32Rh32, with its lowest 32 atoms held, in a cell of 1.01 nm² by 25 Å, with a dipole correction. Its k-mesh is 2×2 shifted for structures and 3×3 for energies, which are extrapolated from a Gaussian smearing of 0.2 eV. Each energy had a search for lower electronic states. rev-vdW-DF2's also tested for a magnet, and the other methods have spin only where it found one. Wavenumbers are with the slab held still, so by the reduced mass the stretch of a bond to one of its atoms is too low, by up to about half where that atom is much the lighter. Reactants and products are each at their lowest found, and apart, from runs that aren't among those timed here. Free molecules and solids were relaxed in rev-vdW-DF2 too, in cells and meshes of their own, and each method has one cutoff for them and the slab. Atoms count as bonded within 1.22 times the sum of their covalent radii plus 0.1 Å, and hollows of different stacking aren't told apart.", "search": "The learned potential PET-MAD began 18 scans and 40 guesses with the bonds half made, and refined the lowest, which it also tried at 24 other places. Another learned potential climbed from 32 copies of the lowest tops. DFT tried 1 of the lowest paths, and a lower one may exist. Moves between sites and conformers are taken to be faster than the step. One calculator jumped between all these structures, which is the likely cause of any warning on its trajectory's energy.", "known_errors": ["Against 15 barriers of small molecules on Ru, Rh, Ir and NiAl, derived from measurements (three are those of functionals that match molecular beams, one of them RPBE), the mean absolute error was 0.41 eV (46% of the mean size) in rev-vdW-DF2, 0.50 (55%) in r²SCAN+rVV10, 0.35 (39%) in optB88-vdW and 0.16 (18%) in RPBE. On average rev-vdW-DF2 put the 7 from the gas 0.56 eV (77%) too low, the 5 splittings on the surface 0.29 eV (31%) too low and the 3 recombinations 0.28 eV (22%) too high. In rev-vdW-DF2, 29 differences between them of over 0.2 eV (0.87 on average) were 58% off, and 86% had the right sign. So rev-vdW-DF2 missed our pass mark (0.2 eV and 25%, with differences under 50% off and 85% right in sign). RPBE met it. Trends between faces are barely tested. No measured case had a halogen, a precursor or a large ligand, or was on Mo or a silicide.", "In all 26 whole reactions that were checked against tabulated enthalpies (of metal halides, carbonyls and RuO₄), all four methods put the way from the gaseous precursor to the film too far uphill, by a mean 1.6 to 1.9 eV a molecule (47% to 57% of the mean size). Their spread doesn't show this error, and how it's shared among the steps is unknown.", "A random 162 steps were searched again on PET-MAD alone, about three times as hard and from another seed. In rev-vdW-DF2 its top was over 0.1 eV lower (about 14% of a typical barrier) in 24, and that much higher in 11. Only 10 of the lower ones were converged saddles that lead to the products, and those were at most 0.5 eV lower.", "As a test of the program alone, VASP made r²SCAN+rVV10 single points on the same structures for 1099 steps of smaller fragments without spin. Its barriers differed from our DFT code's by a mean 0.004 eV (0.6% of their mean size), and by at most 0.03."], "outcome": "The top is a saddle that was converged on DFT's forces, with a negative curvature along its mode. DFT relaxations from its two sides gave the structures before and after it. Those could stop at 0.05 eV/Å, so either may be a shelf and no true minimum.", "top_above_the_reactants_eV": {"rev-vdW-DF2": 0.9, "r²SCAN+rVV10": 0.83, "optB88-vdW": 0.96, "RPBE": 0.74, "range": "0.22 eV, 26% of their mean size (0.13 eV without RPBE)"}, "top_above_the_free_molecule_eV": {"rev-vdW-DF2": -2.45, "r²SCAN+rVV10": -2.86, "optB88-vdW": -2.39, "RPBE": -1.12, "range": "1.74 eV, 79% of their mean size (0.47 eV without RPBE)", "signs": "agree"}, "reaction_energy_eV": {"rev-vdW-DF2": 0.6, "r²SCAN+rVV10": 0.51, "optB88-vdW": 0.7, "RPBE": 0.35, "range": "0.35 eV, 65% of their mean size (0.19 eV without RPBE)", "signs": "agree"}, "rates": {"about": "By transition-state theory, at kT/h over the highest in free energy of the top and the two sides, with no tunnelling, diffusion or count of equivalent paths. Where two fragments meet, a constant is per site, and is to be multiplied by both coverages. The adsorbate's atoms vibrate harmonically on a rigid slab, with imaginary modes and those under 50 cm⁻¹ raised to that, which understates the entropy of what is loosely bound.", "°C": [200, 300, 400], "forward": {"rev-vdW-DF2_zero_point_change_to_the_top_eV": -0.07, "rev-vdW-DF2_prefactor_over_the_top_at_300_°C_per_s": "7.1e+13", "log10_rate_constant_per_s": {"rev-vdW-DF2": [5.0, 6.6, 7.7], "r²SCAN+rVV10": [5.7, 7.2, 8.2], "optB88-vdW": [4.4, 6.1, 7.3], "RPBE": [6.7, 8.0, 8.9], "range": [2.3, 1.9, 1.6], "range_without_RPBE": [1.3, 1.1, 0.9]}}, "backward": {"rev-vdW-DF2_zero_point_change_to_the_top_eV": 0.0, "rev-vdW-DF2_prefactor_over_the_top_at_300_°C_per_s": "2.5e+12", "log10_rate_constant_per_s": {"rev-vdW-DF2": [9.2, 9.7, 10.1], "r²SCAN+rVV10": [8.9, 9.6, 10.0], "optB88-vdW": [9.6, 10.1, 10.5], "RPBE": [8.2, 9.0, 9.5], "range": [1.4, 1.1, 1.0], "range_without_RPBE": [0.7, 0.5, 0.5]}}, "from_the_gas": {"about": "Of an ideal gas that is trapped at every collision, and then either leaves or takes this step, on 15 sites a nm².", "collisions_per_site_and_s_at_10_Pa": [7500.0, 6800.0, 6300.0], "log10_chance_per_collision": {"rev-vdW-DF2": [0.0, 0.0, 0.0], "r²SCAN+rVV10": [0.0, 0.0, 0.0], "optB88-vdW": [0.0, 0.0, 0.0], "RPBE": [0.0, 0.0, 0.0], "range": [0.0, 0.0, 0.0], "range_without_RPBE": [0.0, 0.0, 0.0]}}}, "in_rev-vdW-DF2": {"apart": {"AlH(N(CH3)2)2*": "Al to 2 Al and 2 Rh; N to 1 Al (×2); H to 1 Rh", "AlH(N(CH3)2)*": "Al to 2 Al and 2 Rh; H to 1 Rh", "N(CH3)2*": "N to 1 Al and 1 Rh"}, "along_the_path": {"before": {"eV_against_the_top_on_the_structures_mesh": -0.92, "parting_Al1–N6_Å": 1.91, "bonded": "Al to 2 Al and 2 Rh; N to 1 Al (×2); H to 1 Rh"}, "top": {"eV_against_the_top_on_the_structures_mesh": 0.0, "parting_Al1–N6_Å": 2.68, "bonded": "Al to 2 Al and 2 Rh; N to 1 Al; H to 1 Rh"}, "after": {"eV_against_the_top_on_the_structures_mesh": -0.18, "parting_Al1–N6_Å": 3.39, "bonded": "Al to 2 Al and 2 Rh; N to 1 Al and 1 Rh; H to 1 Rh"}}, "at_the_top": {"bonds_to_the_slab_Å": {"Al1–Rh(s)": [2.42, 2.51], "Al1–Al(s)": [2.71, 3.0], "N6–Al(s)": [1.95], "H20–Rh(s)": [1.66]}, "own_bonds_Å": {"C2–N6": 1.47, "N6–C7": 1.47, "Al1–N15": 1.79, "C11–N15": 1.45, "N15–C16": 1.45, "Al1–H20": 1.96}, "bader_charge_e": 0.21, "bader_charges_e": {"Al1": 2.01, "C2": 0.31, "N6": -1.3, "C7": 0.3, "C11": 0.36, "N15": -1.42, "C16": 0.35}, "work_function_eV": {"clean": 5.05, "with_it": 4.23}, "d_band_centre_of_the_bonded_atoms_when_clean_eV": -1.61, "largest_move_of_a_slab_atom_Å": 0.14, "wavenumbers_cm-1": "158i 41 57 62 97 128 137 154 177 182 228 242 249 259 270 281 286 318 363 385 486 646 691 899 977 1011 1056 1059 1078 1097 1108 1123 1157 1192 1260 1372 1387 1396 1398 1414 1420 1421 1428 1430 1447 1449 1468 1718 2812 2852 2857 2881 2884 2891 2892 2939 2945 2978 2982 2986", "structure_Å": "Al1 0.00 0.00 1.87; C2 3.04 -0.08 2.80; H3 3.02 0.92 2.34; H4 2.47 -0.03 3.75; H5 4.09 -0.32 3.04; N6 2.45 -1.09 1.92; C7 2.42 -2.36 2.67; H8 3.43 -2.66 2.99; H9 2.01 -3.18 2.05; H10 1.78 -2.25 3.57; C11 0.01 1.21 4.49; H12 0.54 2.00 3.93; H13 0.66 0.90 5.33; H14 -0.90 1.67 4.93; N15 -0.33 0.10 3.62; C16 -1.07 -0.95 4.31; H17 -2.00 -0.55 4.76; H18 -0.47 -1.39 5.14; H19 -1.34 -1.76 3.62; H20 0.92 1.71 1.58; Al(s) -1.85 1.39 -0.03; Al(s) 1.75 -1.08 0.09; Rh(s) 0.80 1.41 -0.05; Rh(s) -0.89 -1.05 -0.12"}}, "notes": ["No barrier was sought between the gas and its adsorbed state."], "run_times": ["a search for a fragment's poses with the learned potential PET-MAD (84 atoms): 482 s on 16 vCPUs (AMD EPYC).", "a search for a step's saddles with the learned potential PET-MAD (84 atoms): 337 s on 16 vCPUs (AMD EPYC).", "rev-vdW-DF2 search for a saddle and its ends in our DFT code, with the learned potential PET-MAD choosing the steps (84 atoms): 273 s on 16 vCPUs (AMD EPYC).", "rev-vdW-DF2 relaxation of a slab in our DFT code (64 atoms): 21 s on 16 vCPUs (AMD EPYC).", "rev-vdW-DF2 single point on a slab in our DFT code, with a search for lower electronic states, 3 runs (64 to 84 atoms): 12 to 294 s each on 16 vCPUs (AMD EPYC, Intel Xeon).", "r²SCAN+rVV10 single point on a slab in our DFT code, with a search for lower electronic states, 2 runs (64 to 84 atoms): 72 to 132 s each on 16 vCPUs (AMD EPYC, Intel Xeon).", "optB88-vdW single point on a slab in our DFT code, with a search for lower electronic states, 2 runs (64 to 84 atoms): 21 to 131 s each on 16 vCPUs (AMD EPYC, Intel Xeon).", "RPBE single point on a slab in our DFT code, with a search for lower electronic states, 2 runs (64 to 84 atoms): 18 to 33 s each on 16 vCPUs (AMD EPYC).", "searches for saddles and their ends with a learned potential, and not DFT (84 atoms): 25 s on one shared H100.", "rev-vdW-DF2 force constants of an adsorbate by finite differences in our DFT code, 4 runs (84 atoms): 379 to 970 s each on 16 vCPUs (AMD EPYC, Intel Xeon)."]}